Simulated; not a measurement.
{"formula": "KNaCl2", "space_group": "R-3m", "property": "orbital make-up of the electronic states", "method": {"name": "r²SCAN+rVV10, with Löwdin's projections of the states", "program": "our DFT code", "known_error": "In our tests on 61 crystals, our DFT code and VASP agreed within 0.05 eV on a centre and 1 point on a share nine times in ten, but another choice of orbitals often changes a share by 10 to 60% of itself, and typically moves a centre by 0.1 eV, or by 0.3 for an early metal's d and 0.7 for a metal's p."}, "notes": ["Our DFT code projects the states on free atoms' orbitals, made orthogonal by Löwdin's method, and our own script averages over energy, so counts and shares are approximate.", "A shell's centre is the mean energy of the middle 80% of its filled states, over all its element's atoms, and its marks are the means around their 10% and 90% points. Its count includes its share of the bonds, so a formally empty shell has one too.", "Energies are from the valence-band top, and states are counted down to −17 eV. A shell may have gaps between its marks, so its centre is a mean and needn't be a level. Weight in a distant band can pull a mark far out, and the centre too.", "The shares of the highest filled and the lowest empty state are means over any states that are degenerate with them. Those within 0.3 eV can differ, since a flatter band nearby can outweigh that state.", "The remaining notes are on the crystal's structure and ground state.", "The gap of a halide in r²SCAN+rVV10 is typically 25 to 35% too narrow, by our tests."], "caution": "Some of these results are doubtful; see the notes after them.", "values": {"filled_shells": {"K 3p": {"electrons_per_atom": 6.0, "centre_eV": -10.91, "lower_mark_eV": -11.0, "upper_mark_eV": -10.8}, "Cl 3p": {"electrons_per_atom": 5.8, "centre_eV": -0.63, "lower_mark_eV": -1.3, "upper_mark_eV": -0.2}}, "shares_within_0.3_eV_of_the_valence_band_top_percent": {"Cl 3p": 99, "the rest": 1}, "shares_within_0.3_eV_of_the_conduction_band_bottom_percent": {"Cl 3p": 2, "the rest": 98}, "shares_of_the_highest_filled_state_percent": {"Cl 3p": 99, "the rest": 1}, "shares_of_the_lowest_empty_state_percent": {"the rest": 100}}, "structure": {"cell": {"a": 4.148, "c": 20.697}, "sites": [["K", "3a", 0, 0, 0], ["Na", "3b", 0, 0, 0.5], ["Cl", "6c", 0, 0, 0.2406]], "relaxed_in": "r²SCAN+rVV10", "starting_structure": "a calculated one from the Materials Project"}, "ground_state": {"method": "r²SCAN+rVV10", "program": "our DFT code", "energy_above_hull_meV_per_atom": 18, "magnetic_order": "none"}, "notes_on_the_results": {"notes": ["The highest energy at which K 3p holds most of the states is −10.68 eV, and the next band begins 9.05 eV above that.", "The rest of the states lies in shells that aren't named, such as most elements' outer s, or in no orbital, as between the atoms. At the conduction-band bottom it is so large that the named shells are a poor description. Most metals' empty p shells aren't projected on, so their neighbours' counts and shares take in part of that weight."]}, "run_times": {"this_property": ["Our DFT code, r²SCAN+rVV10 single point with density of states (4 atoms, 7×7×7 k-mesh, 16×16×16 k-mesh for the density of states): 8 s on 16 vCPUs (Intel Xeon)."]}}